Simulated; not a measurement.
{"formula": "Ca2N2Cl", "space_group": "C2/c", "property": "band gap", "method": {"name": "HSE06, without phonons or spin–orbit coupling", "program": "dft", "known_error": "In our tests HSE06 closed several narrow gaps, of up to 0.3 eV, and an optical one of 0.75 eV. A zero can also be false where the real crystal has a lower symmetry."}, "notes": ["The calculation keeps the crystal's symmetry, so it could miss a gap that needs orbitals or charges to order, or atoms to pair."], "values": {"band_gap_eV": 0.0}, "structure": {"cell": {"a": 13.923, "b": 3.883, "c": 6.434, "beta": 103.49}, "sites": [["Ca", "8f", 0.1505, 0.1974, 0.159], ["N", "8f", 0.2203, 0.3652, 0.5273], ["Cl", "4e", 0, 0.7556, 0.25]], "relaxed_in": "r²SCAN", "starting_structure": "a calculated one from the Alexandria database"}, "ground_state": {"method": "r²SCAN", "program": "dft", "energy_above_hull_meV_per_atom": 66, "band_gap_eV": 0.0, "magnetic_order": "none"}, "run_times": {"this_property": ["HSE06 single point with band energies (10 atoms, 135 k-points, bands at 14 k-points): 55 s on 16 vCPUs (Intel Xeon)."]}}